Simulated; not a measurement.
{"formula": "Ca2MnAs2", "space_group": "Ibam", "property": "magnetic ordering temperature, exchange couplings and magnons", "method": {"name": "r²SCAN linear response, with a classical Monte Carlo", "program": "The DFT code and UppASD 6.0.2"}, "notes": ["The spins are turned slightly, with all the electrons free to relax, and the energy is mapped on E = −Σ J e·e over pairs of unit vectors, so a positive J favours parallel spins.", "The Curie–Weiss temperature is much rougher than an ordering temperature, and can have the wrong sign where couplings compete.", "A coupling's neighbours are the number of such pairs that an atom of its first site has, on average.", "With the same couplings, quantum spins S would have mean-field and Curie–Weiss temperatures (S + 1)/S times as large as these classical ones.", "The remaining notes are on the crystal's structure and ground state.", "r²SCAN can choose the wrong magnetic order, or give one to a crystal that really has none."], "caution": "Some of these results are doubtful; see the notes after them.", "values": {"neel_temperature_K": null, "mean_field_temperature_K": 833, "curie_weiss_temperature_K": -906, "model_keeps_the_order": true, "magnon_bandwidth_meV": 90, "fastest_magnon_speed_km_per_s": 42, "mean_spins_with_what_they_induce_μB": {"Mn": 4.68}, "chief_couplings": [{"pair": "Mn–Mn", "distance_Å": 3.0, "neighbours": 2, "spins": "opposed", "J_meV": -109.0}, {"pair": "Mn–Mn", "distance_Å": 6.0, "neighbours": 2, "spins": "parallel", "J_meV": -2.9}, {"pair": "Mn–Mn", "distance_Å": 6.59, "neighbours": 2, "spins": "opposed", "J_meV": -1.8}, {"pair": "Mn–Mn", "distance_Å": 9.15, "neighbours": 4, "spins": "half opposed", "J_meV": -0.45}, {"pair": "Mn–Mn", "distance_Å": 9.15, "neighbours": 4, "spins": "half opposed", "J_meV": 0.02}]}, "structure": {"cell": {"a": 6.591, "b": 12.15, "c": 6}, "sites": [["Ca", "8j", 0.1796, 0.3583, 0], ["Mn", "4a", 0, 0, 0.25], ["As", "8j", 0.2259, 0.1148, 0]], "relaxed_in": "r²SCAN", "starting_structure": "a calculated one from the Alexandria database"}, "ground_state": {"method": "r²SCAN", "program": "dft", "energy_above_hull_meV_per_atom": 0, "magnetic_order": "antiferromagnetic"}, "notes_on_the_results": {"notes": ["In this calculation it is an insulator.", "All of one atom's couplings add up to: Mn +215 meV. In such a sum each counts as positive where it favours this order. The model fades them out between 7 and 14 Å, and each sum is of the faded ones, though the chief couplings are given whole. In the model, parallel spins lie 225 meV per spin above this order, with the structure held.", "This order isn't quite stable in the model, but cooling it in UppASD finds nothing that is lower by a thousandth of its energy.", "In a classical Monte Carlo (UppASD) it orders at 107 K, against 833 K in mean field. Its couplings of over a twentieth of the strongest join the spins only into chains. The Monte Carlo's figure then rests on what little holds the order together, and on the shape of the sample that was simulated, so it isn't given as a value. Whether and where the real crystal orders would also depend on quantum fluctuations and on the anisotropy, which is left out.", "The magnons are from linear spin-wave theory without anisotropy. The long waves' speed in the slowest direction couldn't be settled.", "The response is on a k-mesh of 50 points, with a smearing of 0.05 eV.", "For Cr, Mn, Fe and Ni, r²SCAN's couplings are usually too strong (judging by Alaei et al., arXiv:2504.15764). Classical spins order too low, which partly hides that in the temperature.", "The remaining notes are on the crystal's structure and ground state.", "Without a U, the gap in r²SCAN of a compound with moments on an open d shell can be several times too narrow."]}, "run_times": {"this_property": ["r²SCAN single point (20 atoms, 50 k-points, spin-polarised, light settings): 10 s on 16 vCPUs (AMD EPYC).", "r²SCAN single point with exchange couplings (20 atoms, 50 k-points, spin-polarised): 5.4 min on 16 vCPUs (Intel Xeon).", "UppASD, classical Heisenberg Monte Carlo temperature scan with the model's ground state and spin waves (4 spins and 204 couplings per cell, supercells of some thousands of spins): 3.8 min on 2 vCPUs (AMD EPYC).", "Together these used 96 vCPU-minutes."]}}